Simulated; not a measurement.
{"material": "amorphous Zr₄₇Hf₂₉Si₂₄ oxynitride with 9% N", "family": "amorphous high-κ oxides", "design": {"base": "Zr", "second": "Si", "second_percent": 24, "third": "Hf", "third_percent": 29, "fourth": null, "fourth_percent": 0, "nitrogen": 9}, "nominal_atomic_percent": {"Hf": 9.95, "N": 5.91, "O": 59.77, "Si": 8.24, "Zr": 16.13}, "method": "One cell of this glass, which learned potentials quenched from the melt and DFT then relaxed. One cell's values scatter about the glass's. Springs kept the hot anions from pairing. So fast a quench leaves more disorder than a real glass has, and the composition may really crystallise or unmix. VASP then calculated the cells in r²SCAN+rVV10 at one k-point, without spin. A cell counts as relaxed if no force is over 0.15 eV/Å. A learned potential proposes how the ions follow a strain or a field, and directions in which it slides are pinned. That can leave one cell's modulus a fifth too high. The moduli are Voigt's averages, an upper bound. Neighbours are counted within 1.32 times the cation's usual distance to its three nearest anions, and their means are over the cations. The mean bond length averages each kind of bond's median. The formation energy is from the elements' crystals and molecules, whose runs had their own cutoff and k-meshes, with no correction. The electrons' responses are plain r²SCAN's. The spectrum is of independent electrons on a finer mesh, with the empty bands raised by HSE06's shift. Tauc's line is fitted where α is 30,000 to 200,000 per cm, and no gap is given where it ends well below the cells' lowest transitions. The index is at 633 nm, from ε∞ in a finite field, with that spectrum's dispersion.", "check_against_measurements": {"summary": "Against measurements on dense films and bulk glasses of oxides and oxynitrides, this method's mean error, and its root-mean-square error in a change, were: density 1% low and 5% (45 cases); Young's modulus 18% low and 21% (29 cases); index 1% high and 3% (34 cases); dielectric constant κ 3% low and 37% (76 cases); Tauc gap 13% low and 23% (31 cases, and 1 with no value). Over amorphous materials of all sorts, they were 1% high and 2% for 50 bond lengths, and 1% high and 13% for 53 coordination numbers. No formation energy or thermal conductivity was compared.", "properties": {"density": {"bar": "met", "least_change_taken_as_resolved": "12%"}, "Young's modulus": {"bar": "missed, with an error in a change of 21% (23% among films), against a bar of 11% and 64% for predicting no change", "least_change_taken_as_resolved": "26%"}, "refractive index": {"bar": "missed, with an error in a change of 4.1% among films, against a bar of 3.5% and 19% for predicting no change", "least_change_taken_as_resolved": "7%"}, "dielectric constant κ": {"bar": "missed, with an error in a change of 37% (45% among films), against a bar of 15% and 90% for predicting no change", "least_change_taken_as_resolved": "57%"}, "Tauc gap": {"bar": "missed, with an error in a change of 23%, against a bar of 9% and 39% for predicting no change", "least_change_taken_as_resolved": "26%"}, "mean bond length": {"bar": "missed, with an error in a change of 2.7% among films, against a bar of 2% and 22% for predicting no change", "least_change_taken_as_resolved": "4%"}, "mean coordination number": {"bar": "missed, with an error in a change of 13% (15% among films), against a bar of 10% and 69% for predicting no change", "least_change_taken_as_resolved": "17%"}}}, "known_limit": "In the comparison with measurements, five of nine films with much La or Zr had a calculated κ of 1.6 to 1.8 times the measured one, though two of LaLuO₃ had a third too little. So a rise in κ that comes from adding either may not be real.", "atoms_in_the_cell": {"Hf": 10, "N": 6, "O": 59, "Si": 8, "Zr": 16}, "density_g_per_cm3": 6.109, "youngs_modulus_gpa": 126.91, "mean_coordination": 5.882, "mean_bond_length_angstrom": 2.054, "formation_energy_ev_per_atom": -3.301, "static_dielectric_constant": 19.18, "refractive_index": 2.092, "tauc_gap_ev": 4.602, "bulk_modulus_gpa": 83.999, "shear_modulus_gpa": 50.837, "electronic_dielectric_constant": 4.224, "hse06_gap_between_levels_at_gamma_ev": 4.408, "failures": [], "structure_from_the_learned_potential": {"cubic_cell_side_angstrom": 10.765, "positions_angstrom": {"Hf": [[4.324, 1.286, 6.946], [1.576, 5.617, 9.233], [1.201, 3.405, 4.701], [3.902, 6.961, 4.083], [4.413, 3.351, 4.401], [9.734, 6.964, 0.204], [7.191, 0.767, 5.139], [9.491, 8.16, 8.151], [9.647, 0.394, 10.416], [2.741, 8.205, 1.079]], "N": [[5.979, 7.07, 4.264], [9.07, 0.437, 6.058], [6.125, 10.004, 4.156], [3.024, 6.329, 2.301], [2.751, 3.266, 3.308], [2.99, 2.839, 6.156]], "O": [[3.041, 10.267, 6.707], [3.08, 1.262, 8.5], [5.864, 4.005, 3.131], [5.285, 1.666, 5.122], [9.183, 1.712, 9.06], [0.422, 3.88, 9.201], [2.721, 8.95, 9.604], [4.375, 7.048, 7.302], [6.243, 0.267, 7.222], [9.529, 10.4, 3.571], [0.626, 5.184, 0.562], [6.495, 3.066, 10.689], [4.616, 1.801, 2.265], [5.306, 5.7, 9.448], [0.728, 8.549, 7.274], [8.312, 5.291, 4.641], [0.792, 10.059, 5.196], [2.672, 10.24, 1.379], [7.772, 10.28, 9.526], [8.22, 7.372, 9.679], [8.252, 8.239, 4.486], [0.147, 0.449, 1.651], [6.58, 5.739, 1.04], [0.75, 7.761, 1.336], [5.935, 10.647, 1.186], [2.96, 6.562, 10.361], [0.606, 1.085, 7.538], [0.026, 6.924, 9.259], [7.762, 1.692, 3.498], [5.376, 3.113, 7.539], [9.569, 6.852, 6.563], [1.393, 5.458, 4.646], [4.002, 8.605, 2.754], [5.702, 9.217, 9.072], [3.918, 3.893, 0.832], [8.254, 3.534, 1.965], [6.345, 5.182, 6.618], [10.255, 9.755, 9.009], [7.294, 8.406, 2.232], [0.149, 7.506, 3.909], [9.168, 8.955, 0.753], [3.075, 0.026, 4.201], [7.639, 2.677, 6.143], [4.951, 7.92, 0.401], [2.239, 2.007, 0.96], [8.349, 0.971, 1.117], [2.587, 8.188, 5.114], [1.903, 5.986, 7.285], [10.761, 3.919, 3.065], [10.304, 2.59, 0.564], [9.333, 6.404, 2.147], [3.011, 4.228, 8.74], [4.079, 5.198, 5.179], [1.042, 0.408, 10.15], [0.046, 1.679, 4.33], [9.088, 4.939, 10.522], [7.928, 4.008, 8.246], [0.207, 3.413, 6.53], [7.648, 8.712, 7.312]], "Si": [[6.843, 3.694, 7.101], [2.395, 9.828, 5.268], [6.747, 8.5, 3.779], [10.425, 4.003, 10.65], [1.572, 0.56, 0.9], [6.898, 9.885, 8.179], [10.263, 0.217, 4.908], [3.331, 2.781, 1.82]], "Zr": [[4.313, 7.786, 9.114], [9.487, 2.125, 7.211], [1.504, 10.184, 8.366], [7.584, 6.651, 5.741], [4.161, 5.069, 7.259], [1.798, 2.725, 7.863], [0.766, 7.06, 5.899], [7.532, 5.138, 2.805], [6.705, 2.046, 1.61], [4.526, 5.725, 0.821], [4.563, 10.511, 2.896], [6.835, 9.123, 0.33], [7.091, 4.76, 9.977], [9.524, 8.557, 2.806], [9.682, 2.039, 2.506], [0.784, 5.871, 2.689]]}}, "structure_relaxed_by_dft": {"cubic_cell_side_angstrom": 10.692, "positions_angstrom": {"Hf": [[4.292, 1.254, 6.829], [1.619, 5.51, 9.262], [1.17, 3.371, 4.704], [4.001, 6.941, 4.073], [4.406, 3.339, 4.258], [9.702, 6.846, 0.226], [7.186, 0.742, 5.063], [9.489, 8.046, 8.082], [9.551, 0.258, 10.391], [2.836, 8.064, 1.114]], "N": [[6.113, 6.979, 4.114], [8.983, 0.456, 6.166], [6.087, 9.883, 4.205], [3.085, 6.275, 2.337], [2.691, 3.382, 3.279], [2.971, 2.819, 6.055]], "O": [[2.937, 10.231, 6.601], [3.094, 1.232, 8.428], [5.544, 4.364, 2.755], [5.194, 1.575, 4.964], [9.124, 1.654, 9.112], [0.471, 3.743, 9.227], [2.675, 8.835, 9.539], [4.407, 7.05, 7.148], [6.207, 0.252, 7.126], [9.131, 10.526, 3.665], [0.646, 5.091, 0.618], [6.33, 3.423, 10.658], [4.556, 1.927, 2.268], [5.233, 5.718, 9.319], [0.757, 8.5, 7.203], [8.232, 5.17, 4.596], [0.669, 9.918, 5.03], [2.674, 10.068, 1.422], [7.684, 10.145, 9.463], [8.19, 7.075, 9.49], [8.344, 8.198, 4.42], [0.045, 0.078, 1.78], [6.693, 5.945, 0.915], [0.771, 7.674, 1.336], [5.779, 10.637, 1.15], [2.991, 6.449, 10.362], [0.586, 1.087, 7.528], [0.103, 6.857, 9.219], [7.439, 1.807, 3.404], [5.343, 3.085, 7.394], [9.572, 6.75, 6.498], [1.423, 5.409, 4.671], [4.119, 8.563, 2.779], [5.621, 9.135, 8.952], [3.58, 3.835, 0.668], [8.138, 3.563, 1.98], [6.42, 5.219, 6.73], [10.171, 9.696, 8.875], [7.378, 8.552, 2.195], [0.205, 7.481, 3.86], [9.15, 8.832, 0.609], [2.937, 0.061, 4.095], [7.593, 2.67, 6.032], [4.917, 7.863, 0.397], [2.046, 1.84, 1.224], [8.219, 0.97, 1.099], [2.586, 8.144, 5.033], [1.988, 5.975, 7.308], [10.629, 3.907, 3.104], [10.258, 2.464, 0.706], [9.276, 6.434, 2.176], [3.033, 4.167, 8.663], [4.197, 5.152, 5.128], [0.996, 0.325, 10.183], [0.003, 1.666, 4.341], [9.073, 4.81, 10.495], [7.936, 3.832, 8.21], [0.213, 3.432, 6.536], [7.628, 8.601, 7.24]], "Si": [[6.829, 3.655, 7.039], [2.298, 9.766, 5.171], [6.838, 8.47, 3.736], [10.386, 3.863, 10.666], [1.479, 0.369, 1.033], [6.847, 9.775, 8.076], [10.1, 0.242, 4.953], [3.173, 2.784, 1.802]], "Zr": [[4.261, 7.682, 9.01], [9.404, 2.17, 7.285], [1.505, 10.108, 8.345], [7.616, 6.609, 5.681], [4.157, 5.055, 7.195], [1.815, 2.698, 7.808], [0.833, 7.001, 5.854], [7.48, 5.265, 2.739], [6.592, 2.128, 1.446], [4.615, 5.488, 0.899], [4.57, 10.511, 2.958], [6.671, 9.085, 0.338], [7.14, 5.028, 9.747], [9.64, 8.683, 2.707], [9.465, 2.04, 2.575], [0.828, 5.817, 2.709]]}}, "run_times": ["melt and quench on the learned potential PET-MAD-S 1.6 (with VASP's single points, to correct its pressure), 6 runs (99 to 102 atoms): 4,777 to 6,736 s each on 4 vCPUs (AMD EPYC, Intel Xeon).", "r²SCAN+rVV10 relaxation in VASP, 6 runs (99 to 102 atoms): 172 to 1,002 s each on 16 vCPUs (AMD EPYC, Intel Xeon).", "r²SCAN response to a field in VASP, 4 runs (99 to 102 atoms): 738 to 2,468 s each on 16 vCPUs (AMD EPYC, Intel Xeon).", "r²SCAN+rVV10 force constants in VASP, 4 runs (99 to 102 atoms): 468 to 631 s each on 16 vCPUs (AMD EPYC, Intel Xeon).", "r²SCAN+rVV10 elastic constants in VASP, 6 runs (99 to 102 atoms): 511 to 1,451 s each on 16 vCPUs (AMD EPYC).", "HSE06 levels in VASP, 4 runs (99 to 102 atoms): 183 to 286 s each on 16 vCPUs (AMD EPYC).", "r²SCAN optical spectrum in VASP, 4 runs (99 to 102 atoms): 507 to 809 s each on 16 vCPUs (AMD EPYC, Intel Xeon)."]}